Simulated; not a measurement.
{"material": "Fm-3m LaSb(100) on R-3m PdCoO₂(01-12)", "family": "joints between two conductors", "design": {"substrate": "PdCoO2", "film": "LaSb", "fit": 1}, "method": "One abrupt interface between two stoichiometric slabs in vacuum, at 0 K, with the film strained to the substrate. Indices are on the axes of each space group's standard setting. Each crystal was relaxed beforehand in r²SCAN+rVV10 in VASP. The learned potential PET-MAD ranked its faces and endings, and with D3 chose the arrangement, and but for magnetic metals and some other magnets set the film's thinning and inner displacements and each slab's far face, which DFT holds as they are. r²SCAN+rVV10 in our DFT code (PAW, 480 eV, dipole correction) relaxed up to 6 Å on each side of the interface, and the same atoms of each slab alone, for up to three pairs of endings. The values are those of the pair with the highest work of separation less the cost of its two cuts, which is the potential's less what the bare slabs gain in DFT.", "check_against_measurements": {"summary": "The works were compared with published values for 30 pairs. The 6 pairs of solid elements, whose values rest on estimated surface energies, were 0.27 J/m² off (root mean square), but the 24 of a metal on a carbide, nitride or boride, mostly measured as liquid drops and then raised by 28% (the median by which the solid metals' calculated surface energies exceed their liquids' measured surface tensions), were 1.3 J/m² too high on average, and their differences hardly beat predicting none (1.15 against 1.26 J/m²). The work functions of 41 faces, nearly all of elements, were 0.31 eV off, and 0.11 eV too low on average. Works between other compounds, and the distance, are unchecked. About a fifth of the library was added after this comparison: most of its magnets, ordered alloys and semimetals, every crystal of over 24 atoms, and those with Pr, Nd or a noble gas.", "properties": {"work of separation": {"bar": "missed, with an error in a change of 1.18 J/m², against a bar of 0.45 and 1.44 for predicting no change", "least_change_taken_as_resolved": "1.45 J/m²"}, "contact potential": {"bar": "missed, with an error in a change of 0.41 eV, against a bar of 0.30 and 0.82 for predicting no change", "least_change_taken_as_resolved": "0.45 eV"}}}, "warnings": ["Nothing tests how far the two crystals would react in time, or whether this interface could be grown. Other faces, endings or oxygen contents can give very different values."], "caution": "Some of these results are doubtful; see the notes after them.", "substrate": {"formula": "PdCoO2", "space_group": "R-3m", "lattice_lengths_A": [2.817, 2.817, 17.74], "face": "(01-12)", "cells_in_the_ending": 1, "outer_planes_before_relaxing": "O, PdCo at 0.5 Å, O at 1.1 Å, O at 2.4 Å", "on_the_relaxed_bare_face": "each element's outermost atom lies at a depth of 0.0 Å for O, 0.5 Å for Co and 0.6 Å for Pd", "bare_work_function_eV": 5.02}, "film": {"formula": "LaSb", "space_group": "Fm-3m", "lattice_lengths_A": [6.539, 6.539, 6.539], "face": "(100)", "cells_in_the_ending": 1, "outer_planes_before_relaxing": "LaSb, LaSb at 3.3 Å", "on_the_relaxed_bare_face": "each element's outermost atom lies at a depth of 0.0 Å for Sb and 0.1 Å for La", "note": "The lattice lengths are the unstrained crystal's, and the bare levels the strained film's.", "bare_work_function_eV": 3.83}, "fit": "4 cells of LaSb(100) on 5 of PdCoO₂(01-12), with [001] along [20-2-1], in 86.4 Å² and 132 atoms; the film is strained by +4.9% and −3.7% in the plane and +0.1% along its normal", "values": {"work_of_separation_J_per_m2": 1.63, "shortest_distance_across_A": 2.19, "contact_potential_eV": -1.19}, "standard_errors": {}, "definitions": {"work_of_separation_J_per_m2": "The energy to part the interface into two relaxed slabs, with the film still strained.", "shortest_distance_across_A": "The shortest distance between an atom of the substrate and one of the film.", "contact_potential_eV": "The film's work function less the substrate's, on the bare faces that join."}, "search": ["the learned potential PET-MAD, with D3's dispersion, relaxed 32 placings, and has a work of separation of 1.82 J/m² for this one", "PdCoO₂ ends, before relaxing and in one cell of its face, in O, PdCo at 0.5 Å, O at 1.1 Å, O at 2.4 Å", "LaSb ends, before relaxing and in one cell of its face, in LaSb, LaSb at 3.3 Å"], "other_endings": [], "bonding": "shortest distance across 2.19 Å (La–O, the film's atom first); contacts within 1.17 times their covalent radii and 0.7 Å of both atoms' shortest: La–O 9.3 per nm² at 2.19–2.79 Å, La–Co 1.2 per nm² at 2.37 Å, Sb–Co 3.5 per nm² at 2.63–2.94 Å, Sb–Pd 3.5 per nm² at 2.68–3.00 Å, La–Pd 2.3 per nm² at 2.71–2.92 Å", "structure": {"cell_A": [[2.817, 6.133, 0.0], [-11.268, 6.133, 0.0], [0.0, 0.0, 35.84]], "symbols": "O Co Pd O O Co Pd O O Co Pd O O Co Pd O O Co Pd O O Co Pd O O Co Pd O O Co Pd O O Co Pd O O Co Pd O O Co Pd O O Co Pd O O Co Pd O O Co Pd O O Co Pd O O Co Pd O O Co Pd O O Co Pd O O Co Pd O O Co Pd O O Co Pd O O Co Pd O O Co Pd O O Co Pd O O Co Pd O La Sb La Sb La Sb La Sb La Sb La Sb La Sb La Sb La Sb La Sb La Sb La Sb La Sb La Sb La Sb La Sb", "substrate_atoms": 100, "positions_from_the_learned_potential_A": [[-7.04, 8.5, 6.81], [-8.45, 9.54, 7.35], [-7.04, 6.62, 7.38], [-7.04, 10.77, 7.8], [-8.45, 9.18, 9.16], [-7.04, 10.32, 9.66], [-8.45, 7.25, 9.69], [-8.45, 11.46, 10.2], [-7.04, 9.83, 11.49], [-8.45, 10.97, 12.02], [-7.04, 7.91, 12.02], [-9.86, 5.98, 12.54], [-8.44, 10.5, 13.84], [-9.85, 5.51, 14.36], [-8.45, 8.56, 14.34], [-8.44, 6.65, 14.9], [-7.0, 11.15, 16.17], [-8.43, 6.14, 16.74], [-7.07, 9.23, 16.7], [-7.11, 7.35, 17.5], [-4.23, 8.5, 6.81], [-5.63, 9.54, 7.35], [-4.22, 6.62, 7.38], [-7.04, 4.63, 7.8], [-5.63, 9.18, 9.16], [-7.04, 4.19, 9.66], [-5.63, 7.25, 9.69], [-8.45, 5.32, 10.2], [-4.22, 9.83, 11.49], [-8.45, 4.84, 12.02], [-4.23, 7.91, 12.02], [-7.04, 5.98, 12.56], [-5.62, 10.5, 13.85], [-7.02, 5.51, 14.4], [-5.62, 8.56, 14.37], [-5.62, 6.65, 14.97], [-7.02, 5.02, 16.23], [-5.66, 6.13, 16.91], [-4.17, 9.18, 16.68], [-4.22, 7.23, 17.51], [-4.23, 2.37, 6.81], [-5.63, 3.41, 7.35], [-1.41, 6.62, 7.38], [-4.22, 4.63, 7.8], [-2.82, 9.18, 9.16], [-4.23, 4.19, 9.66], [-2.82, 7.25, 9.69], [-5.63, 5.32, 10.2], [-4.22, 3.7, 11.49], [-5.63, 4.84, 12.02], [-1.41, 7.91, 12.02], [-4.23, 5.98, 12.57], [-5.63, 4.37, 13.86], [-4.23, 5.5, 14.41], [-2.8, 8.56, 14.33], [-2.82, 6.65, 14.84], [-4.24, 5.01, 16.3], [-2.81, 6.14, 16.76], [-4.2, 2.98, 16.86], [-1.34, 7.11, 17.54], [-9.86, 8.5, 6.81], [0.0, 3.41, 7.35], [-9.86, 6.62, 7.38], [1.41, 4.63, 7.8], [0.0, 3.05, 9.16], [1.41, 4.19, 9.66], [0.0, 1.12, 9.69], [0.0, 5.32, 10.2], [1.41, 3.7, 11.49], [-0.0, 4.84, 12.02], [-9.86, 7.91, 12.02], [1.41, 5.98, 12.55], [-0.0, 4.35, 13.84], [1.41, 5.5, 14.37], [-0.02, 2.42, 14.33], [-0.0, 0.5, 14.9], [1.43, 4.97, 16.16], [-8.43, 12.2, 16.76], [1.39, 3.04, 16.63], [-9.87, 7.24, 17.24], [-1.41, 2.37, 6.81], [-2.82, 3.41, 7.35], [1.41, 6.62, 7.38], [-1.41, 4.63, 7.8], [-2.82, 3.05, 9.16], [-1.41, 4.19, 9.66], [0.0, 7.25, 9.69], [-2.82, 5.32, 10.2], [-1.41, 3.7, 11.49], [-2.82, 4.84, 12.02], [-1.41, 1.77, 12.02], [-1.41, 5.98, 12.55], [-2.83, 4.36, 13.85], [-1.42, 5.5, 14.37], [-2.84, 2.43, 14.41], [-0.01, 6.63, 14.93], [-1.45, 4.98, 16.19], [0.0, 6.0, 16.78], [-1.44, 3.04, 16.72], [-1.4, 1.06, 17.27], [-0.65, 3.67, 28.86], [0.76, 6.73, 29.03], [0.76, 6.74, 25.74], [-0.66, 3.66, 25.7], [-0.57, 3.79, 22.46], [0.77, 6.87, 22.5], [-2.28, 1.26, 19.27], [-0.06, 4.08, 18.93], [-6.29, 6.74, 28.86], [-4.88, 9.8, 29.03], [-4.87, 9.8, 25.74], [-6.29, 6.73, 25.7], [-6.3, 6.62, 22.55], [-4.99, 9.66, 22.42], [-5.44, 8.8, 19.02], [-6.43, 5.47, 19.37], [-2.06, 8.27, 28.86], [-3.47, 5.2, 29.03], [-3.46, 5.2, 25.74], [-2.06, 8.26, 25.7], [-2.07, 8.35, 22.57], [-3.36, 5.32, 22.51], [-3.15, 5.64, 19.21], [-5.05, 3.0, 19.39], [-7.69, 11.34, 28.86], [-9.1, 8.27, 29.03], [-9.1, 8.27, 25.74], [-7.7, 11.33, 25.7], [-7.75, 11.28, 22.43], [-9.12, 8.17, 22.47], [-9.02, 7.81, 19.21], [-8.17, 11.07, 19.21]], "relaxed_positions_A": [[-7.04, 8.5, 6.81], [-8.45, 9.54, 7.35], [-7.04, 6.62, 7.38], [-7.04, 10.77, 7.8], [-8.45, 9.18, 9.16], [-7.04, 10.32, 9.66], [-8.45, 7.25, 9.69], [-8.45, 11.46, 10.2], [-7.04, 9.83, 11.49], [-8.45, 10.97, 12.02], [-7.04, 7.91, 12.02], [-9.86, 5.98, 12.53], [-8.45, 10.48, 13.83], [-9.85, 5.5, 14.35], [-8.45, 8.54, 14.34], [-8.44, 6.64, 14.9], [-7.01, 11.12, 16.14], [-8.45, 6.09, 16.74], [-7.07, 9.2, 16.67], [-7.12, 7.32, 17.48], [-4.23, 8.5, 6.81], [-5.63, 9.54, 7.35], [-4.22, 6.62, 7.38], [-7.04, 4.63, 7.8], [-5.63, 9.18, 9.16], [-7.04, 4.19, 9.66], [-5.63, 7.25, 9.69], [-8.45, 5.32, 10.2], [-4.22, 9.83, 11.49], [-8.45, 4.84, 12.02], [-4.23, 7.91, 12.02], [-7.04, 5.98, 12.55], [-5.62, 10.48, 13.84], [-7.03, 5.5, 14.39], [-5.62, 8.54, 14.36], [-5.62, 6.64, 14.95], [-7.03, 5.0, 16.21], [-5.67, 6.11, 16.9], [-4.18, 9.15, 16.65], [-4.24, 7.23, 17.49], [-4.23, 2.37, 6.81], [-5.63, 3.41, 7.35], [-1.41, 6.62, 7.38], [-4.22, 4.63, 7.8], [-2.82, 9.18, 9.16], [-4.23, 4.19, 9.66], [-2.82, 7.25, 9.69], [-5.63, 5.32, 10.2], [-4.22, 3.7, 11.49], [-5.63, 4.84, 12.02], [-1.41, 7.91, 12.02], [-4.23, 5.98, 12.56], [-5.63, 4.35, 13.85], [-4.23, 5.49, 14.41], [-2.8, 8.53, 14.3], [-2.82, 6.64, 14.85], [-4.26, 4.97, 16.29], [-2.82, 6.08, 16.83], [-4.21, 2.96, 16.84], [-1.33, 7.1, 17.53], [-9.86, 8.5, 6.81], [0.0, 3.41, 7.35], [-9.86, 6.62, 7.38], [1.41, 4.63, 7.8], [0.0, 3.05, 9.16], [1.41, 4.19, 9.66], [0.0, 1.12, 9.69], [0.0, 5.32, 10.2], [1.41, 3.7, 11.49], [0.0, 4.84, 12.02], [-9.86, 7.91, 12.02], [1.41, 5.98, 12.54], [-0.01, 4.34, 13.84], [1.41, 5.48, 14.36], [-0.02, 2.4, 14.32], [-0.01, 0.49, 14.89], [1.44, 4.94, 16.14], [-8.43, 12.18, 16.76], [1.4, 3.02, 16.6], [-9.88, 7.23, 17.21], [-1.41, 2.37, 6.81], [-2.82, 3.41, 7.35], [1.41, 6.62, 7.38], [-1.41, 4.63, 7.8], [-2.82, 3.05, 9.16], [-1.41, 4.19, 9.66], [0.0, 7.25, 9.69], [-2.82, 5.32, 10.2], [-1.41, 3.7, 11.49], [-2.82, 4.84, 12.02], [-1.41, 1.77, 12.02], [-1.41, 5.98, 12.55], [-2.83, 4.34, 13.85], [-1.43, 5.48, 14.37], [-2.84, 2.41, 14.4], [-0.02, 6.61, 14.94], [-1.46, 4.95, 16.19], [0.0, 5.97, 16.77], [-1.42, 3.01, 16.69], [-1.39, 1.04, 17.23], [-0.58, 3.67, 28.9], [0.83, 6.74, 29.07], [0.83, 6.74, 25.78], [-0.58, 3.67, 25.74], [-0.51, 3.77, 22.47], [0.84, 6.86, 22.53], [-2.22, 1.22, 19.26], [-0.13, 4.02, 18.97], [-6.21, 6.74, 28.9], [-4.81, 9.8, 29.07], [-4.8, 9.81, 25.78], [-6.22, 6.73, 25.74], [-6.24, 6.62, 22.58], [-4.91, 9.66, 22.47], [-5.4, 8.79, 19.04], [-6.37, 5.48, 19.36], [-1.99, 8.27, 28.9], [-3.4, 5.2, 29.07], [-3.39, 5.21, 25.78], [-1.99, 8.27, 25.74], [-1.99, 8.36, 22.6], [-3.31, 5.3, 22.52], [-3.08, 5.64, 19.15], [-5.03, 3.01, 19.39], [-7.62, 11.34, 28.9], [-9.03, 8.27, 29.07], [-9.03, 8.28, 25.78], [-7.63, 11.33, 25.74], [-7.68, 11.28, 22.43], [-9.04, 8.18, 22.5], [-8.99, 7.85, 19.19], [-7.98, 11.12, 19.19]], "largest_force_eV_per_A": 0.063}, "notes_on_the_results": {"warnings": ["LaSb has few states at its Fermi level, which its faces, strain or doping can therefore move, and it's calculated without spin–orbit coupling.", "The joined cell has rearranged, moving an atom of Sb in LaSb by 1.3 Å, and another search could end elsewhere."]}, "run_times": ["structure search with the learned potential PET-MAD and D3 (132 atoms): 222 s on 16 vCPUs (AMD EPYC).", "r²SCAN+rVV10 relaxation of a slab in our DFT code, 3 runs (32 to 132 atoms): 43 to 857 s each on 16 vCPUs (Intel Xeon).", "r²SCAN+rVV10 single point of a slab in our DFT code, 2 runs (100 to 132 atoms): 183 to 490 s each on 60 vCPUs (AMD EPYC).", "r²SCAN+rVV10 single point of a slab in our DFT code (32 atoms): 141 s on 16 vCPUs (Intel Xeon)."]}